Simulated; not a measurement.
{"formula": "LaEuAl3O7", "space_group": "P2_1", "property": "refractive index and optical absorption", "method": {"name": "r²SCAN by independent particles, moved to HSE06's gap, without excitons, local fields, phonons or spin–orbit coupling", "program": "dft", "known_error": "We have no test on magnets, and in our tests on 54 other crystals with direct gaps over 1.2 eV, it missed the refractive index measured below the gap by 3% on average."}, "notes": ["The onsets share the error of HSE06's gap. In our tests on three rock-salt chalcogenides of divalent europium, HSE06's gap was 1 to 1.5 eV narrower than the measured one, and we have no test on its other compounds.", "The remaining notes are on the crystal's structure and ground state.", "r²SCAN can make the volume of a compound of divalent Eu 5% too small.", "r²SCAN puts europium's filled 4f states too high, so the real gap may be much wider than r²SCAN's.", "r²SCAN can choose the wrong magnetic order, or give one to a crystal that really has none."], "caution": "Some of these results are doubtful; see the notes after them.", "values": {"refractive_index_at_long_wavelengths": 1.78, "electronic_permittivity": 3.16, "refractive_index_at_589_nm": 1.85, "refractive_index_at_589_nm_by_polarisation": {"along a": 1.82, "along b": 1.85, "along c": 1.88}, "birefringence_at_long_wavelengths": 0.034, "birefringence_at_589_nm": 0.062, "abbe_number": null, "onset_of_direct_absorption_at_1_per_μm_eV": 2.78, "onset_above_band_gap_eV": 0.68, "onset_of_direct_absorption_at_10_per_μm_eV": 3.05, "direct_absorption_at_589_nm_per_μm": 0, "efficiency_of_an_ideal_solar_cell_0.5_μm_thick_by_direct_absorption_percent": 11.7}, "structure": {"cell": {"a": 5.229, "b": 7.883, "c": 7.884, "beta": 90.11}, "sites": [["La", "2a", 0.0072, 0, 0.0932], ["Eu", "2a", 0.0113, 0.3239, 0.4167], ["Al", "2a", 0.4611, 0.8037, 0.8941], ["Al", "2a", 0.4644, 0.5174, 0.6082], ["Al", "2a", 0.4995, 0.1606, 0.7538], ["O", "2a", 0.2045, 0.0176, 0.3774], ["O", "2a", 0.2071, 0.3002, 0.0976], ["O", "2a", 0.3005, 0.7417, 0.0834], ["O", "2a", 0.3103, 0.3284, 0.676], ["O", "2a", 0.3138, 0.9999, 0.8495], ["O", "2a", 0.3258, 0.5682, 0.4115], ["O", "2a", 0.3271, 0.6638, 0.7483]], "relaxed_in": "r²SCAN", "starting_structure": "a guess, made by putting other elements into another crystal's structure, and relaxing or resizing it with learned potentials"}, "ground_state": {"method": "r²SCAN", "program": "dft", "energy_above_hull_meV_per_atom": 0, "magnetic_order": "ferromagnetic", "kind_of_order_is_decided_in_this_method": false}, "notes_on_the_results": {"notes": ["Every transition is moved up by 1.85 eV, which makes the least direct gap 2.11 eV, as in HSE06. That is also its band gap, to within 0.02 eV.", "The transition across r²SCAN's least direct gap, at Γ, is forbidden or nearly so: its Kane energy 2|p|²/m is under 0.01 eV. No transition at that point up to 3.0 eV higher has a mean Kane energy of 1 eV.", "Direct absorption that is under 1 per μm, but can still matter in a thick piece, begins at the least direct gap of 2.11 eV.", "The polarisations' onsets lie close together: their spread, from where one reaches 1 per μm to where all do, is 0.07 eV.", "Up to 9 eV, the mean ε₂, smoothed by 0.1 eV, has peaks of 1.2 at 3.1 eV, 0.56 at 4.0 eV and 0.29 at 5.1 eV.", "The mean index rises by 0.0556 from 656 to 486 nm, for an Abbe number of 15.3, which doesn't count, since the crystal absorbs at or near those wavelengths.", "Sunlight (AM1.5G) offers 12.5 mA/cm² above the band gap of 2.10 eV, of which a film 500 nm thick on a mirror, with no reflection at its front, absorbs 7.1. With only the radiative loss of a perfect absorber with that gap, a film's efficiency would be 11.7%. That is as uncertain as the absorption near the edge.", "The shift exceeds the gap that it corrects, so the strength of the absorption near the edge is uncertain. Where that absorption is strong, the index is uncertain too, even at long wavelengths. In a magnet one shift for all transitions is crude, and those within an ion's own shell, which colour many such crystals, are missing. r²SCAN misplaces the f levels of La and Eu, so the transitions from or to them are unreliable.", "The remaining notes are on the crystal's structure and ground state.", "The magnetic order is undecided, since the lowest states are too close to rank with confidence.", "The gap depends on the order: in r²SCAN and on the same k-points, another state, with opposed spins and no net moment, has a gap that is 0.07 eV wider."]}, "run_times": {"this_property": ["HSE06 single point with band energies (24 atoms, 24 k-points, bands at 5 k-points, spin-polarised): 1.7 min on 16 vCPUs (Intel Xeon).", "r²SCAN single point with independent-particle optics (24 atoms, 128 k-points, 205 bands, k·p interpolation between the k-points, spin-polarised): 3.1 min on 16 vCPUs (Intel Xeon).", "r²SCAN single point with independent-particle optics (24 atoms, 128 k-points, 1 k-point for the optics, 76 empty bands, spin-polarised): 1.7 min on 16 vCPUs (Intel Xeon).", "Together these used 1.7 vCPU-hours."]}}